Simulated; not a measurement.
{"formula": "Ag2ZrTe3", "space_group": "C2/m", "property": "Seebeck coefficient against doping and temperature", "of": {"carriers": "electrons"}, "method": {"name": "Boltzmann equation at a constant relaxation time, on r²SCAN's bands with spin–orbit coupling and without rVV10", "program": "The DFT code and BoltzTraP2 26.3.1", "known_error": "In our tests on 18 doped crystals with gaps under 1 eV in r²SCAN, it missed 76 measured coefficients by 24 μV/K in the median, and nine in ten by under 100. Our checks add no k-points between the lines that a note describes, so a value can occasionally be off by several times what they show, above all where many bands cross near an edge, as in a supercell."}, "notes": ["The undoped values hang on the gap, and the coefficient above all on the assumption that electrons and holes have the same relaxation time. At 300 K they hold only for a perfect crystal, since a real one's defects can outnumber so few carriers.", "Each mass is that of one parabolic band with as many electrons and the same conductivity or Seebeck coefficient. Those are of the electrons alone, and count the undoped crystal's own among them.", "The values without an axis are for grains of all orientations side by side. In so low a symmetry the axes are the conductivity's principal ones, which are found anew at each doping and temperature.", "While one sign of carrier conducts, the coefficient depends on how the relaxation time changes with energy, and not on its length. The second set of values has scattering in proportion to the density of states, which in doped crystals missed measurements by more, nearly always falling short, and sometimes had the wrong sign.", "The highest power factor is sought among the dopings of 10¹⁷ to 10²¹ per cm³ that give the coefficient the carriers' own sign, and leave the Fermi level within 0.5 eV of the gap.", "Doping only moves the Fermi level in the static crystal's bands, which is crude at 10²¹ per cm³. Phonon drag and polarons are left out, and whether the crystal can be so doped or so heated isn't calculated.", "The remaining notes are on the crystal's structure and ground state.", "r²SCAN+rVV10 puts Cu's and Ag's filled d levels too high, so such a compound's gap is typically 0.6 to 1.1 eV too narrow, and can close."], "caution": "Some of these results are doubtful; see the notes after them.", "structure": {"cell": {"a": 21.019, "b": 4.216, "c": 7.533, "beta": 92.97}, "sites": [["Ag", "4i", 0.04, 0, 0.1584], ["Ag", "4i", 0.2921, 0, 0.5506], ["Zr", "4i", 0.3536, 0, 0.9367], ["Te", "4i", 0.0962, 0, 0.8311], ["Te", "4i", 0.2429, 0, 0.1981], ["Te", "4i", 0.4217, 0, 0.6268]], "relaxed_in": "r²SCAN+rVV10", "starting_structure": "a calculated one, made by putting other elements into a structure from the Materials Project or the Crystallography Open Database and relaxing it with the learned potential PET-OMat"}, "values": {"net_doping_per_cm3": [1e+18, 1e+19, 1e+20, 1e+21], "seebeck_coefficient_microvolt_per_K": {"300 K": [-596, -398, -197, -18], "600 K": [-126, -418, -244, -54], "900 K": [34, -104, -261, -87]}, "seebeck_coefficient_with_scattering_by_density_of_states_microvolt_per_K": {"300 K": [-590, -392, -192, -12], "600 K": [49, -387, -234, -27], "900 K": [73, -46, -237, -48]}, "seebeck_coefficient_by_axis_microvolt_per_K": {"best conducting": {"300 K": [-598, -399, -197, -20], "600 K": [-307, -430, -243, -46], "900 K": [-71, -194, -261, -71]}, "second": {"300 K": [-590, -392, -192, -4], "600 K": [62, -407, -236, -58], "900 K": [174, -20, -259, -104]}, "third": {"300 K": [-615, -417, -219, -39], "600 K": [196, -311, -282, -108], "900 K": [130, 120, -264, -163]}}, "conductivity_over_relaxation_time_1e18_per_ohm_m_s": {"300 K": [0.027, 0.28, 2.8, 22], "600 K": [0.081, 0.28, 2.7, 20], "900 K": [0.62, 0.64, 2.4, 18]}, "conductivity_over_relaxation_time_by_axis_1e18_per_ohm_m_s": {"best conducting": {"300 K": [0.058, 0.58, 6.0, 47], "600 K": [0.14, 0.58, 5.6, 43], "900 K": [1.0, 1.2, 5.0, 37]}, "second": {"300 K": [0.021, 0.21, 2.2, 13], "600 K": [0.069, 0.21, 1.9, 13], "900 K": [0.54, 0.5, 1.7, 13]}, "third": {"300 K": [0.0031, 0.031, 0.33, 4.6], "600 K": [0.036, 0.045, 0.39, 4.7], "900 K": [0.31, 0.28, 0.48, 5.1]}}, "undoped_seebeck_coefficient_microvolt_per_K": {"300 K": 207, "600 K": 72, "900 K": 50}, "undoped_seebeck_coefficient_with_scattering_by_density_of_states_microvolt_per_K": {"300 K": 624, "600 K": 208, "900 K": 85}, "undoped_seebeck_coefficient_by_axis_microvolt_per_K": {"best conducting": {"300 K": -195, "600 K": -139, "900 K": -54}, "second": {"300 K": 634, "600 K": 312, "900 K": 192}, "third": {"300 K": 396, "600 K": 206, "900 K": 133}}, "undoped_conductivity_over_relaxation_time_1e18_per_ohm_m_s": {"300 K": 0.00029, "600 K": 0.079, "900 K": 0.62}, "undoped_conductivity_over_relaxation_time_by_axis_1e18_per_ohm_m_s": {"best conducting": {"300 K": 0.0004, "600 K": 0.12, "900 K": 0.99}, "second": {"300 K": 0.0003, "600 K": 0.079, "900 K": 0.55}, "third": {"300 K": 0.00016, "600 K": 0.042, "900 K": 0.31}}, "undoped_carriers_of_each_sign_per_cm3": {"300 K": 3900000000000000.0, "600 K": 1.3e+18, "900 K": 1.1e+19}, "fermi_level_above_the_conduction_band_bottom_eV": {"300 K": [-0.12, -0.06, 0.01, 0.19], "600 K": [-0.25, -0.16, -0.04, 0.19], "900 K": [-0.27, -0.24, -0.1, 0.17]}, "conductivity_mass_in_electron_masses": {"300 K": [1.0, 1.0, 0.99, 1.3], "600 K": [1.1, 1.1, 1.1, 1.4], "900 K": [1.2, 1.2, 1.2, 1.5]}, "seebeck_mass_in_electron_masses": {"300 K": [2.2, 2.2, 2.0, 0.6], "600 K": [1.6, 1.6, 1.5, 0.91], "900 K": [1.3, 1.3, 1.3, 1.0]}, "highest_power_factor_over_relaxation_time_1e10_W_per_m_K2_s": {"300 K": 11, "600 K": 18, "900 K": 22}, "doping_at_that_power_factor_per_cm3": {"300 K": 1e+20, "600 K": 2e+20, "900 K": 3e+20}, "seebeck_coefficient_at_that_power_factor_microvolt_per_K": {"300 K": -173, "600 K": -183, "900 K": -178}, "gap_of_these_bands_eV": 0.48}, "ground_state": {"method": "r²SCAN+rVV10", "program": "dft", "energy_above_hull_meV_per_atom": 7, "magnetic_order": "none"}, "notes_on_the_results": {"notes": ["The undoped crystal's own electrons and holes change the coefficient by 10 μV/K or more up to 10¹⁹ per cm³ at 600 K and up to 10²⁰ at 900 K, and the second set's often at heavier doping and lower temperature too. Those values, of which some even have their sign reversed, hang on the gap, and on giving electrons and holes the same relaxation time. r²SCAN usually makes a gap too narrow.", "The bands have a gap of 0.48 eV, against a gap of 0.57 eV without spin–orbit coupling.", "Within 0.3 eV of their bottom, the conduction bands have minima at the zone-boundary point k = (0, 0, 0.5) (one valley) and at a point near k = (0.99, 0.36, −0.5) (2 valleys, 0.25 eV higher). Here k is in the reciprocal axes of the conventional cell. Valleys with a barrier of under 15 meV between them count as one. Where two bands cross, the interpolation can make the crossing look like a valley.", "The sums count the calculated bands' states within 1.2 eV of the band edges, with BoltzTraP2's limit on the Fermi function's argument (fd._FD_XMAX) set to 60. For the second set, our script finds the mean squared velocity at each energy in bins of 0.005 meV, on up to eight randomly shifted k-meshes.", "BoltzTraP2 interpolated the bands from 588 k-points that symmetry leaves distinct, and misses further points near the edges by about 1 meV. The crystal's lattice planes lie up to 10.5 Å apart, so each k-point near a band edge was put on a line of 12 across the zone, at right angles to those planes. As a check, the sums were repeated with lines of half as many, and with a Fourier series that is smoother from one line to the next, each time with other random shifts. That changes the given tables of Seebeck coefficients and conductivities by 2% or less, with a coefficient's size taken as at least 86 μV/K and at most 500."]}, "run_times": {"this_property": ["r²SCAN single point, 2 runs (12 atoms): 12 s (36 k-points) and 25 s (135 k-points) on 4 vCPUs (AMD EPYC).", "r²SCAN single point with band energies, 2 runs (12 atoms, 80 k-points): 8 s (bands at 31 k-points) and 19 s (bands at 133 k-points) on 16 vCPUs (AMD EPYC).", "r²SCAN single point with band energies (12 atoms, 80 k-points, bands at 10 k-points): 21 s on 4 vCPUs (AMD EPYC).", "r²SCAN+SOC single point with band energies, 3 runs (12 atoms, 60 k-points): from 28 s (bands at 40 k-points) to 63 s (bands at 123 k-points) on 16 vCPUs (AMD EPYC), summing to 2.6 min.", "r²SCAN+SOC single point with band energies, 2 runs (12 atoms, 60 k-points): 87 s (bands at 172 k-points) and 90 s (bands at 171 k-points) on 16 vCPUs (Intel Xeon).", "BoltzTraP2, band interpolation and Boltzmann transport, 3 runs (12 atoms, 12 bands): from 13 s to 15 s (both of those: 588 irreducible k-points) on 4 vCPUs (AMD EPYC), summing to 41 s.", "BoltzTraP2, band interpolation and search for valleys (12 atoms, 12 bands, 251 irreducible k-points): 4 s on 4 vCPUs (AMD EPYC).", "Together these used 1.7 vCPU-hours."]}}